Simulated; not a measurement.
{"formula": "NpSe2Br2", "space_group": "C2/m", "property": "band gap", "method": {"name": "HSE06, without phonons or spin–orbit coupling", "program": "dft", "known_error": "We have no test on such magnets, and in our tests on four magnetic dioxides of actinides HSE06 missed the measured gap by 0.3 eV on average."}, "notes": ["Whether the gap is direct is judged in the zone of the magnetic cell, which is twice as large as the crystal's primitive cell and folds its bands.", "Spin–orbit coupling, which is left out, splits a partly filled f shell, and may change this gap markedly.", "The remaining notes are on the crystal's structure and ground state.", "A partly filled 5f shell has several states in r²SCAN, and a calculation can end in one that is up to 0.1 eV per atom above the lowest, with another gap and another ranking of the magnetic orders.", "The ground state's moments on neptunium are the spins alone, without the orbital moments that spin–orbit coupling brings. The real moments on neptunium, and their order, may be quite different, or they may vanish.", "r²SCAN puts the filled 5f levels of neptunium too high and the empty ones too low, so the real gap may be much wider than r²SCAN's, as it was by 1.5 to 2 eV in our tests of three dioxides.", "r²SCAN+rVV10 can choose the wrong magnetic order, or give one to a crystal that really has none."], "caution": "The crystal's structure or ground state is in some doubt; see the notes after the results.", "structure": {"cell": {"a": 7.013, "b": 13.457, "c": 7.066, "beta": 112.85}, "sites": [["Np", "4g", 0, 0.1462, 0], ["Se", "4i", 0.1321, 0, 0.332], ["Se", "4i", 0.3347, 0, 0.1395], ["Br", "8j", 0.2676, 0.2977, 0.2492]], "relaxed_in": "r²SCAN+rVV10", "starting_structure": "a calculated one from the Alexandria database"}, "values": {"band_gap_eV": 1.53, "gap_type": "indirect", "least_direct_gap_eV": 1.57, "band_gap_with_spin_orbit_eV": null}, "ground_state": {"method": "r²SCAN+rVV10", "program": "dft", "energy_above_hull_meV_per_atom": 49, "band_gap_eV": 0.78, "band_gap_with_spin_orbit_eV": 0.8, "magnetic_order": "antiferromagnetic"}, "notes_on_the_results": {"notes": ["HSE06 with spin–orbit coupling isn't set up here for magnets. The change that the coupling makes in r²SCAN+rVV10 would leave a gap of 1.54 eV, but what it does to this partly filled shell there needn't hold in HSE06.", "The remaining notes are on the crystal's structure and ground state.", "The crystal's relaxation moved far from the starting structure.", "In its magnetic order, a distortion shifts atoms by up to 0.04 Å, which is averaged out in the structure that is given."]}, "run_times": {"this_property": ["HSE06 single point with band energies, 2 runs (20 atoms, 18 k-points, bands at 8 k-points, spin-polarised): 34 min each on 32 vCPUs (Intel Xeon).", "PBEsol+U single point, 2 runs (20 atoms, 4 k-points, spin-polarised): 37 s to 7.0 min each on 4 vCPUs (Intel Xeon).", "PBEsol+U search for the lowest filling of the orbitals (20 atoms, 4 k-points, spin-polarised, light settings): 7.8 min on 4 vCPUs (Intel Xeon).", "Together these used 37 vCPU-hours."]}}